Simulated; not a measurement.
{"series": "Gases in phosphosilicate glass with one P to eight Si", "what_changes": "the gas", "about": "These values are gathered from the members' own records, and the series may have further members that aren't given here. A pair of members is compared in the methods that have both. The methods disagree on it if two put it in opposite orders, each by more than any stated margin, and it's otherwise too close to tell if one is within that margin. Signs are counted likewise. A percentage is null where the mean size is within the margin. Agreement between methods doesn't show that they're right.", "quantities": [{"quantity": "the energy of solution at the lowest site, above the free gas, in eV", "methods_and_checks": ["Plane-wave PAW DFT in VASP 6.6.1, at Γ, as medians over up to five periodic amorphous cells of about 100 to 150 atoms, each with one whole, neutral molecule or atom of the gas. The cells were quenched by a learned potential, or built by bond switching with an assumed chemistry, and then relaxed by DFT. A learned potential proposed the sites and paths, with N₂ standing in for O₂ and NO, and r²SCAN+rVV10 converged those that decide. The other methods are single points at its structures, and r²SCAN alone lacks long-range dispersion. There is no zero-point or thermal term. Only the whole gas is followed. One that reacts with a film may be held more tightly, or pass through in another form, which these values leave out. r²SCAN+rVV10's medians, with zero-point energy, were compared with measurements by marks that were set beforehand. For He, Ne, H₂, O₂, Ar and N₂ in plain, melt-quenched amorphous SiO₂ they're 0.07 eV from silica glass's heats of solution on average, and five bind too strongly. That passes the mark of 0.1 eV, but is 64% of their mean size, so it shows little more than that they're small. SiO₂ of ordinary density that was built by bond switching does the same. No other member was checked."], "members": [{"member": "He", "note": "In 5 of 5 cells, r²SCAN+rVV10 gives -0.04, -0.04, -0.05, -0.04 and -0.05.", "r²SCAN+rVV10": -0.04, "rev-vdW-DF2": -0.06, "PBE0-D3(BJ)": -0.05, "r²SCAN": 0.0}, {"member": "Ne", "note": "In 5 of 5 cells, r²SCAN+rVV10 gives -0.16, -0.15, -0.16, -0.16 and -0.15.", "r²SCAN+rVV10": -0.16, "rev-vdW-DF2": -0.1, "r²SCAN": -0.06}, {"member": "Ar", "note": "In 5 of 5 cells, r²SCAN+rVV10 gives -0.25, -0.27, -0.30, -0.11 and -0.24.", "r²SCAN+rVV10": -0.25, "rev-vdW-DF2": -0.21, "PBE0-D3(BJ)": -0.2, "r²SCAN": -0.04}, {"member": "Kr", "note": "In 5 of 5 cells, r²SCAN+rVV10 gives -0.26, -0.32, -0.33, 0.00 and -0.23.", "r²SCAN+rVV10": -0.26, "rev-vdW-DF2": -0.21, "PBE0-D3(BJ)": -0.22}, {"member": "Xe", "note": "In 5 of 5 cells, r²SCAN+rVV10 gives -0.19, -0.34, -0.30, 0.29 and -0.10. Doubts: the film settled round the gas."}, {"member": "H₂", "note": "In 5 of 5 cells, r²SCAN+rVV10 gives -0.13, -0.13, -0.14, -0.13 and -0.14.", "PBE0-D3(BJ)": -0.15, "r²SCAN": -0.04}, {"member": "HF", "note": "In 5 of 5 cells, r²SCAN+rVV10 gives -0.80, -0.80, -0.73, -0.74 and -0.81.", "rev-vdW-DF2": -0.66, "PBE0-D3(BJ)": -0.66}, {"member": "H₂O", "note": "In 5 of 5 cells, r²SCAN+rVV10 gives -0.60, -0.68, -0.62, -0.61 and -0.62.", "r²SCAN+rVV10": -0.62, "PBE0-D3(BJ)": -0.52, "r²SCAN": -0.4}, {"member": "NH₃", "note": "In 5 of 5 cells, r²SCAN+rVV10 gives -0.78, -0.70, -0.75, -0.93 and -0.79.", "r²SCAN+rVV10": -0.78, "rev-vdW-DF2": -0.72, "PBE0-D3(BJ)": -0.73}, {"member": "CH₄", "note": "In 5 of 5 cells, r²SCAN+rVV10 gives -0.32, -0.34, -0.37, -0.12 and -0.31.", "r²SCAN+rVV10": -0.32, "rev-vdW-DF2": -0.27, "PBE0-D3(BJ)": -0.29, "r²SCAN": -0.04}, {"member": "CO", "note": "In 5 of 5 cells, r²SCAN+rVV10 gives -0.30, -0.33, -0.37, -0.29 and -0.29.", "r²SCAN+rVV10": -0.3, "rev-vdW-DF2": -0.26, "PBE0-D3(BJ)": -0.3, "r²SCAN": -0.06}, {"member": "N₂", "note": "In 5 of 5 cells, r²SCAN+rVV10 gives -0.27, -0.29, -0.34, -0.21 and -0.21.", "r²SCAN+rVV10": -0.27, "rev-vdW-DF2": -0.24, "PBE0-D3(BJ)": -0.26, "r²SCAN": -0.04}, {"member": "NO", "note": "In 5 of 5 cells, r²SCAN+rVV10 gives -0.35, -0.34, -0.40, -0.36 and -0.33.", "r²SCAN+rVV10": -0.35, "rev-vdW-DF2": -0.26, "PBE0-D3(BJ)": -0.23, "r²SCAN": -0.1}, {"member": "O₂", "note": "In 5 of 5 cells, r²SCAN+rVV10 gives -0.31, -0.30, -0.35, -0.28 and -0.28.", "r²SCAN+rVV10": -0.3, "rev-vdW-DF2": -0.26, "PBE0-D3(BJ)": -0.22, "r²SCAN": -0.1}, {"member": "HCl", "note": "In 5 of 5 cells, r²SCAN+rVV10 gives -0.44, -0.48, -0.47, -0.39 and -0.52. Doubts: the gas sometimes reacted with the film in the learned potential.", "r²SCAN+rVV10": -0.47, "rev-vdW-DF2": -0.43, "PBE0-D3(BJ)": -0.45, "r²SCAN": -0.2}, {"member": "CO₂", "note": "In 5 of 5 cells, r²SCAN+rVV10 gives -0.46, -0.49, -0.54, -0.55 and -0.42.", "r²SCAN+rVV10": -0.49, "rev-vdW-DF2": -0.36, "PBE0-D3(BJ)": -0.4, "r²SCAN": -0.18}, {"member": "Cl₂", "note": "In 5 of 5 cells, r²SCAN+rVV10 gives -0.42, -0.50, -0.64, -0.09 and -0.44.", "r²SCAN+rVV10": -0.44, "rev-vdW-DF2": -0.35, "PBE0-D3(BJ)": -0.38, "r²SCAN": 0.0}]}, {"quantity": "the barrier to permeation, which is the highest energy on the lowest endless path minus the free gas's, in eV", "methods_and_checks": ["Plane-wave PAW DFT in VASP 6.6.1, at Γ, as medians over up to five periodic amorphous cells of about 100 to 150 atoms, each with one whole, neutral molecule or atom of the gas. The cells were quenched by a learned potential, or built by bond switching with an assumed chemistry, and then relaxed by DFT. A learned potential proposed the sites and paths, with N₂ standing in for O₂ and NO, and r²SCAN+rVV10 converged those that decide. The other methods are single points at its structures, and r²SCAN alone lacks long-range dispersion. There is no zero-point or thermal term. Only the whole gas is followed. One that reacts with a film may be held more tightly, or pass through in another form, which these values leave out. r²SCAN+rVV10's medians, with zero-point energy, were compared with measurements by marks that were set beforehand. Plain, melt-quenched amorphous SiO₂ passes, against silica glass. For He, Ne, H₂, O₂, Ar and N₂ the barriers to diffusion are off by 0.11 eV (14%) on average, and the permeabilities, at 200 to 1,000 °C, by a factor of 5. With Kr too, the permeabilities' activation energies are off by 0.16 eV (19%). Ar's barriers are too high, and O₂'s and N₂'s too low. SiO₂ of ordinary density that was built by bond switching is too open: its permeabilities are about 30 times too high, and their activation energies just miss their mark of 25%. A looser set of four barriers to diffusion, whose real films may differ from these cells, is off by 44%, and misses its mark of 35%. He's in amorphous ZrSiO₄ is within 1%, and water's is too low by under 10% in SiO₂ and by about a quarter in porous SiCOH, but H₂'s in hydrogenated carbon is six times too high. Against membranes that probably have pores or defects, with no mark, the activation energies of He and H₂ in SiC:H are six to eight times too high, and in the most methylated SiCOH, He's is about 20% too high and CO₂'s a third of the measured one. So a deposited film may pass a gas far more easily than these cells do. No other member was checked."], "members": [{"member": "He", "note": "In 5 of 5 cells, r²SCAN+rVV10 gives 0.29, 0.20, 0.27, 0.20 and 0.17.", "r²SCAN+rVV10": 0.2, "rev-vdW-DF2": 0.26, "PBE0-D3(BJ)": 0.18, "r²SCAN": 0.25}, {"member": "Ne", "note": "In 5 of 5 cells, r²SCAN+rVV10 gives 0.50, 0.27, 0.47, 0.26 and 0.25.", "r²SCAN+rVV10": 0.27, "rev-vdW-DF2": 0.45, "PBE0-D3(BJ)": 0.4, "r²SCAN": 0.38}, {"member": "Ar"}, {"member": "Kr", "note": "In 5 of 5 cells, r²SCAN+rVV10 gives 1.88, 1.37, 1.50, 1.52 and 1.44. Doubts: a lower path may have been missed; the film settled round the gas.", "r²SCAN+rVV10": 1.5, "rev-vdW-DF2": 1.58, "PBE0-D3(BJ)": 1.54, "r²SCAN": 1.82}, {"member": "Xe", "note": "In 5 of 5 cells, r²SCAN+rVV10 gives 2.65, 2.00, 2.33, 2.31 and 2.00. Doubts: a lower path may have been missed; the film settled round the gas.", "r²SCAN+rVV10": 2.31, "rev-vdW-DF2": 2.35, "PBE0-D3(BJ)": 2.23, "r²SCAN": 2.73}, {"member": "H₂", "note": "In 5 of 5 cells, r²SCAN+rVV10 gives 0.50, 0.35, 0.42, 0.24 and 0.25.", "r²SCAN+rVV10": 0.35, "rev-vdW-DF2": 0.4, "PBE0-D3(BJ)": 0.33, "r²SCAN": 0.44}, {"member": "HF", "note": "In 5 of 5 cells, r²SCAN+rVV10 gives -0.11, 0.00, 0.09, -0.12 and -0.30. Doubts: a lower path may have been missed.", "r²SCAN": 0.07}, {"member": "H₂O", "note": "In 5 of 5 cells, r²SCAN+rVV10 gives 0.19, 0.13, 0.14, -0.01 and -0.03. Doubts: a lower path may have been missed; a cell's value may be too low.", "rev-vdW-DF2": 0.27, "PBE0-D3(BJ)": 0.23}, {"member": "NH₃", "note": "In 5 of 5 cells, r²SCAN+rVV10 gives 0.51, 0.08, 0.34, 0.08 and 0.12. Doubts: a lower path may have been missed.", "rev-vdW-DF2": 0.29, "PBE0-D3(BJ)": 0.17, "r²SCAN": 0.37}, {"member": "CH₄", "note": "Doubts: a lower path may have been missed; the film settled round the gas; a cell's value may be too low.", "rev-vdW-DF2": 1.37, "r²SCAN": 1.55}, {"member": "CO", "note": "Doubts: a relaxation failed.", "PBE0-D3(BJ)": 0.78}, {"member": "N₂", "PBE0-D3(BJ)": 0.85}, {"member": "NO", "note": "In 5 of 5 cells, r²SCAN+rVV10 gives 0.76, 0.54, 0.65, 0.51 and 0.48.", "rev-vdW-DF2": 0.74}, {"member": "O₂", "note": "In 5 of 5 cells, r²SCAN+rVV10 gives 0.77, 0.53, 0.71, 0.54 and 0.53."}, {"member": "HCl", "note": "Doubts: the gas sometimes reacted with the film in the learned potential; a lower path may have been missed.", "rev-vdW-DF2": 1.22, "r²SCAN": 1.39}, {"member": "CO₂", "note": "In 5 of 5 cells, r²SCAN+rVV10 gives 0.96, 0.51, 0.89, 0.64 and 0.48. Doubts: a relaxation failed; a cell's highest top wasn't reached.", "rev-vdW-DF2": 0.95}, {"member": "Cl₂", "note": "Doubts: a relaxation failed; a lower path may have been missed.", "r²SCAN+rVV10": 1.45, "rev-vdW-DF2": 1.4, "PBE0-D3(BJ)": 1.5, "r²SCAN": 1.94}]}, {"quantity": "the barrier to diffusion, which is the highest energy on the lowest endless path minus the lowest site's, in eV", "methods_and_checks": ["Plane-wave PAW DFT in VASP 6.6.1, at Γ, as medians over up to five periodic amorphous cells of about 100 to 150 atoms, each with one whole, neutral molecule or atom of the gas. The cells were quenched by a learned potential, or built by bond switching with an assumed chemistry, and then relaxed by DFT. A learned potential proposed the sites and paths, with N₂ standing in for O₂ and NO, and r²SCAN+rVV10 converged those that decide. The other methods are single points at its structures, and r²SCAN alone lacks long-range dispersion. There is no zero-point or thermal term. Only the whole gas is followed. One that reacts with a film may be held more tightly, or pass through in another form, which these values leave out. r²SCAN+rVV10's medians, with zero-point energy, were compared with measurements by marks that were set beforehand. Plain, melt-quenched amorphous SiO₂ passes, against silica glass. For He, Ne, H₂, O₂, Ar and N₂ the barriers to diffusion are off by 0.11 eV (14%) on average, and the permeabilities, at 200 to 1,000 °C, by a factor of 5. With Kr too, the permeabilities' activation energies are off by 0.16 eV (19%). Ar's barriers are too high, and O₂'s and N₂'s too low. SiO₂ of ordinary density that was built by bond switching is too open: its permeabilities are about 30 times too high, and their activation energies just miss their mark of 25%. A looser set of four barriers to diffusion, whose real films may differ from these cells, is off by 44%, and misses its mark of 35%. He's in amorphous ZrSiO₄ is within 1%, and water's is too low by under 10% in SiO₂ and by about a quarter in porous SiCOH, but H₂'s in hydrogenated carbon is six times too high. Against membranes that probably have pores or defects, with no mark, the activation energies of He and H₂ in SiC:H are six to eight times too high, and in the most methylated SiCOH, He's is about 20% too high and CO₂'s a third of the measured one. So a deposited film may pass a gas far more easily than these cells do. No other member was checked."], "members": [{"member": "He", "note": "In 5 of 5 cells, r²SCAN+rVV10 gives 0.34, 0.24, 0.32, 0.24 and 0.22.", "r²SCAN+rVV10": 0.24, "rev-vdW-DF2": 0.31, "PBE0-D3(BJ)": 0.23, "r²SCAN": 0.25}, {"member": "Ne", "note": "In 5 of 5 cells, r²SCAN+rVV10 gives 0.66, 0.42, 0.63, 0.42 and 0.40.", "r²SCAN+rVV10": 0.42, "PBE0-D3(BJ)": 0.49, "r²SCAN": 0.44}, {"member": "Ar", "rev-vdW-DF2": 1.41, "PBE0-D3(BJ)": 1.31, "r²SCAN": 1.32}, {"member": "Kr", "note": "In 5 of 5 cells, r²SCAN+rVV10 gives 2.14, 1.70, 1.82, 1.52 and 1.67. Doubts: a lower path may have been missed; the film settled round the gas.", "r²SCAN+rVV10": 1.7, "rev-vdW-DF2": 1.82, "PBE0-D3(BJ)": 1.72, "r²SCAN": 1.74}, {"member": "Xe", "note": "In 5 of 5 cells, r²SCAN+rVV10 gives 2.84, 2.34, 2.63, 2.03 and 2.10. Doubts: a lower path may have been missed; the film settled round the gas.", "r²SCAN+rVV10": 2.34, "rev-vdW-DF2": 2.4, "PBE0-D3(BJ)": 2.32, "r²SCAN": 2.39}, {"member": "H₂", "note": "In 5 of 5 cells, r²SCAN+rVV10 gives 0.63, 0.48, 0.57, 0.38 and 0.39."}, {"member": "HF", "note": "In 5 of 5 cells, r²SCAN+rVV10 gives 0.69, 0.80, 0.81, 0.62 and 0.52. Doubts: a lower path may have been missed.", "PBE0-D3(BJ)": 0.78}, {"member": "H₂O", "note": "In 5 of 5 cells, r²SCAN+rVV10 gives 0.80, 0.81, 0.77, 0.60 and 0.58. Doubts: a lower path may have been missed; a cell's value may be too low."}, {"member": "NH₃", "note": "Doubts: a lower path may have been missed."}, {"member": "CH₄", "note": "In 5 of 5 cells, r²SCAN+rVV10 gives 1.95, 1.48, 1.64, 1.32 and 1.55. Doubts: a lower path may have been missed; the film settled round the gas; a cell's value may be too low.", "r²SCAN+rVV10": 1.55, "rev-vdW-DF2": 1.63, "PBE0-D3(BJ)": 1.59, "r²SCAN": 1.59}, {"member": "CO", "note": "Doubts: a relaxation failed.", "rev-vdW-DF2": 1.21, "PBE0-D3(BJ)": 1.1}, {"member": "N₂", "rev-vdW-DF2": 1.23}, {"member": "NO", "r²SCAN": 0.92}, {"member": "O₂", "PBE0-D3(BJ)": 0.95}, {"member": "HCl", "note": "Doubts: the gas sometimes reacted with the film in the learned potential; a lower path may have been missed.", "r²SCAN+rVV10": 1.56, "rev-vdW-DF2": 1.64, "PBE0-D3(BJ)": 1.58, "r²SCAN": 1.59}, {"member": "CO₂", "note": "Doubts: a relaxation failed; a cell's highest top wasn't reached.", "PBE0-D3(BJ)": 1.18}, {"member": "Cl₂", "note": "In 5 of 5 cells, r²SCAN+rVV10 gives 1.87, 1.61, 2.31, 1.54 and 1.57. Doubts: a relaxation failed; a lower path may have been missed.", "r²SCAN+rVV10": 1.61, "rev-vdW-DF2": 1.69, "PBE0-D3(BJ)": 1.59, "r²SCAN": 1.65}]}]}